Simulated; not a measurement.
{"formula": "Na3GdI6", "space_group": "C2", "property": "effective masses", "method": {"name": "r²SCAN+rVV10 without spin–orbit coupling or phonons, as the bare bands' conductivity masses, averaged over each edge's carriers at 300 K", "program": "The DFT code and BoltzTraP2 26.3.1"}, "notes": ["A carrier's mass is the harmonic mean over directions.", "The distance to the next band is the least at one k-point, among the states within 0.1 eV of the edge.", "A density-of-states mass is that of one band with both spins which would hold as many carriers.", "Spin–orbit coupling on its heavy atoms can change the masses markedly.", "The moments are held in their order, which a real crystal may have lost at 300 K. Another order, even of nearly the same energy, can halve or double a heavy mass.", "Values are capped at 50 mₑ. A heavier mass is only rough, and the interpolation's noise can make it far too light.", "Coordinates of k are in the reciprocal axes of the conventional cell.", "The remaining notes are on the crystal's structure and ground state.", "The gap of a halide in r²SCAN+rVV10 is typically 25 to 35% too narrow, by our tests.", "With spin–orbit coupling a gap in r²SCAN+rVV10 is usually too narrow, so it needn't be nearer the real one than the gap without.", "r²SCAN+rVV10 can choose the wrong magnetic order, or give one to a crystal that really has none."], "caution": "Some of these results are doubtful; see the notes after them.", "values": {"electron_mass_mₑ": "over 50", "electron_masses_by_direction_mₑ": {"at 10° from [101]": "over 50", "along b": "over 50", "at 10° from [10−1]": "over 50"}, "electron_density_of_states_mass_mₑ": 29, "effective_density_of_conduction_states_at_300_K_per_cm3": 4e+21, "conduction_bottom_at": "zone-boundary point k = (0.5, 0.5, −0.5)", "distance_to_the_next_conduction_band_of_its_spin_eV": 0.03, "distance_to_the_conduction_bottom_of_the_other_spin_eV": 0.79, "hole_mass_mₑ": 1.6, "hole_masses_by_direction_mₑ": {"normal to the ab plane": 0.9, "along a": 2.3, "along b": 3.0}, "hole_density_of_states_mass_mₑ": 1.5, "effective_density_of_valence_states_at_300_K_per_cm3": 4.8e+19, "valence_top_at": "Γ", "distance_to_the_next_valence_band_of_its_spin_eV": 0.0, "distance_to_the_valence_top_of_the_other_spin_eV": 0.08}, "structure": {"cell": {"a": 7.767, "b": 13.395, "c": 7.705, "beta": 110}, "sites": [["Na", "2a", 0, 0, 0], ["Na", "2a", 0, 0.3352, 0], ["Na", "2b", 0, 0.8376, 0.5], ["Gd", "2a", 0, 0.6669, 0], ["I", "4c", 0.2395, 0.6677, 0.7562], ["I", "4c", 0.2445, 0.8277, 0.2482], ["I", "4c", 0.2447, 0.5069, 0.2476]], "relaxed_in": "r²SCAN+rVV10", "starting_structure": "a calculated one from the Materials Project"}, "ground_state": {"method": "r²SCAN+rVV10", "program": "dft", "energy_above_hull_meV_per_atom": 8, "magnetic_order": "ferromagnetic", "kind_of_order_is_decided_in_this_method": false}, "notes_on_the_results": {"notes": ["Electrons, whose edge lies at the zone-boundary point k = (0.5, 0.5, −0.5): 1400 mₑ at 10° from [101], 1600 along b and 2500 at 10° from [10−1], with a harmonic mean of 1700. Their density-of-states mass, that of one band with both spins which would hold as many carriers as all their valleys do, is 29.3 mₑ. At the edge's own wavevector, the next band of its spin lies 0.05 eV higher. Among the states within 0.1 eV of the edge, that vertical distance falls to about 0.03 eV. The other spin's edge lies about 0.79 eV higher.", "HSE06 puts the conduction bottom at zone-boundary point k = (0, 1, 0), so the electrons' masses may differ from these.", "The conduction bottom is probably gadolinium's empty 4f level, as it chiefly was in 161 of the 162 similar crystals with such heavy electrons whose edges we analysed. The electrons' masses then depend strongly on where that level falls, and in one repeat a second code's was nearly three times as heavy.", "The remaining notes are on the crystal's structure and ground state.", "The magnetic order is undecided, since the lowest states are too close to rank with confidence. The spins lie 7.7 Å or more apart and hardly couple, so they would be paramagnetic at all but the lowest temperatures."], "on_the_method": {"known_error": "We have no test on magnets or on bands as narrow as its electrons', whose masses depend strongly on the functional, and whose real carriers often hop as small polarons."}}, "run_times": {"this_property": ["r²SCAN+rVV10 single point with band energies, 6 runs (10 atoms, 150 k-points, spin-polarised): from 58 s (bands at 46 k-points) to 3.0 min (bands at 320 k-points) on 16 vCPUs (Intel Xeon), summing to 11 min.", "BoltzTraP2, band interpolation and Boltzmann transport (10 atoms, 17 bands, 626 irreducible k-points): 29 s on 4 vCPUs (AMD EPYC).", "Together these used 2.9 vCPU-hours."]}}